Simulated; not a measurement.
{"series": "Wet etching of Ge(GeH₃)₂(OH)–SiH₃, with 3 further water molecules", "what_changes": "the etchant", "about": "These values are gathered from the members' own records, and the series may have further members that aren't given here. A pair of members is compared in the methods that have both. The methods disagree on it if two put it in opposite orders, each by more than any stated margin, and it's otherwise too close to tell if one is within that margin. Signs are counted likewise. A percentage is null where the mean size is within the margin. Agreement between methods doesn't show that they're right.", "quantities": [{"quantity": "the free-energy barrier at 25 °C, in kJ/mol, as the largest rise from the separate reactants, their complex or an intermediate", "methods_and_checks": ["Each cluster is a free molecule, whose name gives the bond that breaks after a dash, or as atoms 1 and 2 of its SMILES, and one step's rate isn't a film's etch rate. The functionals' values are def2-TZVPD single points by PySCF 2.15.1, in SMD water unless another continuum is named, on B3LYP-D4's structures, which a learned potential proposed, and with B3LYP-D4's vibrations. Any CCSD(T) is Psi4 1.11's DLPNO, with MP2's correction to the basis limit and ωB97M-V's solvation. The separate reactants are the cluster alone, and the etchant with its waters, each at 1 mol/L but for water, which is pure. Every method's barrier is along the path whose top is the lowest found by ωB97M-V, though it may start from a minimum beside that path, and every method's highest free energy is on that same path, which needn't be the lowest by the other methods. These calculations missed their check against measurements. ωB97M-V's barriers are 13 kJ/mol (17%) off on average for molecules in water, and order 49 of 53 clearly different pairs rightly, but its differences are about as far off as the measured ones are large. Against films' etch rates it's 27 kJ/mol (30%) off for Si, Ge and their compounds, and 44 (54%) too low for metals' oxides. It orders only 24 of 35 clear pairs of films rightly, and wrongly makes nitride faster than silica in dilute HF, and Ge slower than Si in H₂O₂.", {"for": ["OH⁻"], "about": "Water's own path also runs in such a bath, so a barrier above water's doesn't mean that this etchant slows the step."}, {"for": ["H₂O₂, as an oxidant", "HO₂⁻, as an oxidant", "peracetic acid, as an oxidant"], "about": "In our oxidations by peroxides, ωB97M-V is on average 14 kJ/mol (about 12% of the barrier) above CCSD(T) at 100 highest saddles whose O–O is over 1.7 Å, by up to 49, but on average level with it at 292 shorter ones. So a barrier with a long O–O is probably too high, and its choice between two mechanisms with unlike O–O lengths is unreliable."}, {"for": ["H₂O₂, as an oxidant", "HO₂⁻, as an oxidant", "peracetic acid, as an oxidant"], "about": "The products' complex is the lowest oxidised form that was found, which may lie further steps beyond the last saddle."}], "members": [{"member": "water", "note": "Direct.", "ωB97M-V": 167.1, "PBE0-D3(BJ)": 162.0, "r²SCAN-D4": 162.8, "LC-ωPBE-D3(BJ)": 177.2, "ωB97M-V in C-PCM": 174.5}, {"member": "OH⁻", "note": "Associative.", "ωB97M-V": 87.9, "PBE0-D3(BJ)": 86.8, "r²SCAN-D4": 85.7, "LC-ωPBE-D3(BJ)": 99.2, "ωB97M-V in C-PCM": 84.8}, {"member": "HF", "note": "Direct.", "ωB97M-V": 151.1, "PBE0-D3(BJ)": 152.0, "r²SCAN-D4": 146.6, "LC-ωPBE-D3(BJ)": 163.9, "ωB97M-V in C-PCM": 165.8}, {"member": "F⁻", "note": "Direct.", "ωB97M-V": 141.0, "PBE0-D3(BJ)": 140.6, "r²SCAN-D4": 136.0, "LC-ωPBE-D3(BJ)": 155.8, "ωB97M-V in C-PCM": 136.6}, {"member": "HF₂⁻", "note": "Direct.", "ωB97M-V": 155.1, "PBE0-D3(BJ)": 151.5, "r²SCAN-D4": 147.1, "LC-ωPBE-D3(BJ)": 171.2, "ωB97M-V in C-PCM": 150.8}, {"member": "H₂O₂, as an oxidant", "note": "Oxidation in several steps.", "ωB97M-V": 95.6, "PBE0-D3(BJ)": 86.2, "r²SCAN-D4": 65.8, "LC-ωPBE-D3(BJ)": 125.6, "ωB97M-V in C-PCM": 92.8}, {"member": "HO₂⁻, as an oxidant", "note": "Oxidation in several steps. Its record lists a doubt.", "ωB97M-V": 41.6, "PBE0-D3(BJ)": 40.7, "r²SCAN-D4": 35.3, "LC-ωPBE-D3(BJ)": 69.4, "ωB97M-V in C-PCM": 40.2}, {"member": "peracetic acid, as an oxidant", "note": "Oxidation in several steps. Its record lists a doubt.", "ωB97M-V": 72.3, "PBE0-D3(BJ)": 71.4, "r²SCAN-D4": 68.7, "LC-ωPBE-D3(BJ)": 87.3, "ωB97M-V in C-PCM": 79.0}], "agreement": {"margin": 4.0, "all methods": {"on_each_member's_sign": {"agree": 8, "disagree": 0}, "on_each_pair's_order": {"agree": 25, "disagree": 2, "too_close_to_tell": 1}}, "PBE0-D3(BJ) against ωB97M-V": {"on_each_member's_sign": {"agree": 8, "disagree": 0}, "on_each_pair's_order": {"agree": 26, "disagree": 0, "too_close_to_tell": 2}, "mean_difference": -2.56, "mean_absolute_difference_as_percent_of_the_mean_size": 2.4, "mean_absolute_difference_in_changes_between_members_as_percent_of_their_mean_size": 6.8}, "r²SCAN-D4 against ωB97M-V": {"on_each_member's_sign": {"agree": 8, "disagree": 0}, "on_each_pair's_order": {"agree": 25, "disagree": 1, "too_close_to_tell": 2}, "mean_difference": -7.96, "mean_absolute_difference_as_percent_of_the_mean_size": 7.0, "mean_absolute_difference_in_changes_between_members_as_percent_of_their_mean_size": 14.5}, "LC-ωPBE-D3(BJ) against ωB97M-V": {"on_each_member's_sign": {"agree": 8, "disagree": 0}, "on_each_pair's_order": {"agree": 27, "disagree": 0, "too_close_to_tell": 1}, "mean_difference": 17.2, "mean_absolute_difference_as_percent_of_the_mean_size": 15.1, "mean_absolute_difference_in_changes_between_members_as_percent_of_their_mean_size": 15.2}, "ωB97M-V in C-PCM against ωB97M-V": {"on_each_member's_sign": {"agree": 8, "disagree": 0}, "on_each_pair's_order": {"agree": 27, "disagree": 0, "too_close_to_tell": 1}, "mean_difference": 1.6, "mean_absolute_difference_as_percent_of_the_mean_size": 4.9, "mean_absolute_difference_in_changes_between_members_as_percent_of_their_mean_size": 14.6}}}, {"quantity": "the path's highest free energy above the separate reactants at 25 °C, in kJ/mol", "methods_and_checks": ["Each cluster is a free molecule, whose name gives the bond that breaks after a dash, or as atoms 1 and 2 of its SMILES, and one step's rate isn't a film's etch rate. The functionals' values are def2-TZVPD single points by PySCF 2.15.1, in SMD water unless another continuum is named, on B3LYP-D4's structures, which a learned potential proposed, and with B3LYP-D4's vibrations. Any CCSD(T) is Psi4 1.11's DLPNO, with MP2's correction to the basis limit and ωB97M-V's solvation. The separate reactants are the cluster alone, and the etchant with its waters, each at 1 mol/L but for water, which is pure. Every method's barrier is along the path whose top is the lowest found by ωB97M-V, though it may start from a minimum beside that path, and every method's highest free energy is on that same path, which needn't be the lowest by the other methods. These calculations missed their check against measurements. ωB97M-V's barriers are 13 kJ/mol (17%) off on average for molecules in water, and order 49 of 53 clearly different pairs rightly, but its differences are about as far off as the measured ones are large. Against films' etch rates it's 27 kJ/mol (30%) off for Si, Ge and their compounds, and 44 (54%) too low for metals' oxides. It orders only 24 of 35 clear pairs of films rightly, and wrongly makes nitride faster than silica in dilute HF, and Ge slower than Si in H₂O₂.", {"for": ["OH⁻"], "about": "Water's own path also runs in such a bath, so a barrier above water's doesn't mean that this etchant slows the step."}, {"for": ["H₂O₂, as an oxidant", "HO₂⁻, as an oxidant", "peracetic acid, as an oxidant"], "about": "In our oxidations by peroxides, ωB97M-V is on average 14 kJ/mol (about 12% of the barrier) above CCSD(T) at 100 highest saddles whose O–O is over 1.7 Å, by up to 49, but on average level with it at 292 shorter ones. So a barrier with a long O–O is probably too high, and its choice between two mechanisms with unlike O–O lengths is unreliable."}, {"for": ["H₂O₂, as an oxidant", "HO₂⁻, as an oxidant", "peracetic acid, as an oxidant"], "about": "The products' complex is the lowest oxidised form that was found, which may lie further steps beyond the last saddle."}], "members": [{"member": "water", "ωB97M-V": 167.1, "PBE0-D3(BJ)": 162.0, "r²SCAN-D4": 162.8, "LC-ωPBE-D3(BJ)": 177.2, "ωB97M-V in C-PCM": 174.5}, {"member": "OH⁻", "ωB97M-V": 87.9, "PBE0-D3(BJ)": 86.8, "r²SCAN-D4": 85.7, "LC-ωPBE-D3(BJ)": 99.2, "ωB97M-V in C-PCM": 84.8}, {"member": "HF", "ωB97M-V": 151.1, "PBE0-D3(BJ)": 152.0, "r²SCAN-D4": 146.6, "LC-ωPBE-D3(BJ)": 163.9, "ωB97M-V in C-PCM": 165.8}, {"member": "F⁻", "ωB97M-V": 141.0, "PBE0-D3(BJ)": 140.6, "r²SCAN-D4": 136.0, "LC-ωPBE-D3(BJ)": 155.8, "ωB97M-V in C-PCM": 136.6}, {"member": "HF₂⁻", "ωB97M-V": 155.1, "PBE0-D3(BJ)": 151.5, "r²SCAN-D4": 147.1, "LC-ωPBE-D3(BJ)": 171.2, "ωB97M-V in C-PCM": 150.8}, {"member": "H₂O₂, as an oxidant", "ωB97M-V": 95.6, "PBE0-D3(BJ)": 86.2, "r²SCAN-D4": 65.8, "LC-ωPBE-D3(BJ)": 125.6, "ωB97M-V in C-PCM": 92.8}, {"member": "HO₂⁻, as an oxidant", "ωB97M-V": 41.6, "PBE0-D3(BJ)": 40.7, "r²SCAN-D4": 35.3, "LC-ωPBE-D3(BJ)": 69.4, "ωB97M-V in C-PCM": 40.2}, {"member": "peracetic acid, as an oxidant", "ωB97M-V": 72.3, "PBE0-D3(BJ)": 71.4, "r²SCAN-D4": 68.7, "LC-ωPBE-D3(BJ)": 87.3, "ωB97M-V in C-PCM": 79.0}], "agreement": {"margin": 4.0, "all methods": {"on_each_member's_sign": {"agree": 8, "disagree": 0}, "on_each_pair's_order": {"agree": 25, "disagree": 2, "too_close_to_tell": 1}}, "PBE0-D3(BJ) against ωB97M-V": {"on_each_member's_sign": {"agree": 8, "disagree": 0}, "on_each_pair's_order": {"agree": 26, "disagree": 0, "too_close_to_tell": 2}, "mean_difference": -2.56, "mean_absolute_difference_as_percent_of_the_mean_size": 2.4, "mean_absolute_difference_in_changes_between_members_as_percent_of_their_mean_size": 6.8}, "r²SCAN-D4 against ωB97M-V": {"on_each_member's_sign": {"agree": 8, "disagree": 0}, "on_each_pair's_order": {"agree": 25, "disagree": 1, "too_close_to_tell": 2}, "mean_difference": -7.96, "mean_absolute_difference_as_percent_of_the_mean_size": 7.0, "mean_absolute_difference_in_changes_between_members_as_percent_of_their_mean_size": 14.5}, "LC-ωPBE-D3(BJ) against ωB97M-V": {"on_each_member's_sign": {"agree": 8, "disagree": 0}, "on_each_pair's_order": {"agree": 27, "disagree": 0, "too_close_to_tell": 1}, "mean_difference": 17.2, "mean_absolute_difference_as_percent_of_the_mean_size": 15.1, "mean_absolute_difference_in_changes_between_members_as_percent_of_their_mean_size": 15.2}, "ωB97M-V in C-PCM against ωB97M-V": {"on_each_member's_sign": {"agree": 8, "disagree": 0}, "on_each_pair's_order": {"agree": 27, "disagree": 0, "too_close_to_tell": 1}, "mean_difference": 1.6, "mean_absolute_difference_as_percent_of_the_mean_size": 4.9, "mean_absolute_difference_in_changes_between_members_as_percent_of_their_mean_size": 14.6}}}, {"quantity": "the free energy of the whole reaction with the neutral reagent, between separate molecules with no explicit water at 25 °C, in kJ/mol", "methods_and_checks": ["Each cluster is a free molecule, whose name gives the bond that breaks after a dash, or as atoms 1 and 2 of its SMILES, and one step's rate isn't a film's etch rate. The functionals' values are def2-TZVPD single points by PySCF 2.15.1, in SMD water unless another continuum is named, on B3LYP-D4's structures, which a learned potential proposed, and with B3LYP-D4's vibrations. Any CCSD(T) is Psi4 1.11's DLPNO, with MP2's correction to the basis limit and ωB97M-V's solvation. The separate reactants are the cluster alone, and the etchant with its waters, each at 1 mol/L but for water, which is pure.", "Against eight measured equilibria, ωB97M-V's net reactions are 28 kJ/mol (109%) too favourable for the four in which HF replaces a borate's OH, and 6 (47%) off on average for the rest.", {"for": ["HF"], "about": "Against the NBS tables (Wagman et al., J. Phys. Chem. Ref. Data 11, Suppl. 2, 1982), ωB97M-V in SMD hydrates a lone HF 14 kJ/mol (43%) too weakly, and a water 4 kJ/mol (16%) too strongly, which by itself makes the side with HF too high."}], "members": [{"member": "water", "ωB97M-V": -29.4, "PBE0-D3(BJ)": -12.5, "r²SCAN-D4": -25.1, "LC-ωPBE-D3(BJ)": -19.5, "CCSD(T)": -21.5, "ωB97M-V in C-PCM": -27.8}, {"member": "HF", "ωB97M-V": -62.9, "PBE0-D3(BJ)": -43.5, "r²SCAN-D4": -59.3, "LC-ωPBE-D3(BJ)": -51.5, "CCSD(T)": -50.3, "ωB97M-V in C-PCM": -57.7}, {"member": "H₂O₂, as an oxidant", "ωB97M-V": -444.4, "PBE0-D3(BJ)": -421.5, "r²SCAN-D4": -434.5, "LC-ωPBE-D3(BJ)": -436.9, "CCSD(T)": -450.0, "ωB97M-V in C-PCM": -442.0}, {"member": "peracetic acid, as an oxidant", "ωB97M-V": -447.8, "PBE0-D3(BJ)": -422.5, "r²SCAN-D4": -428.3, "LC-ωPBE-D3(BJ)": -441.3, "CCSD(T)": -450.6, "ωB97M-V in C-PCM": -443.4}], "agreement": {"margin": 4.0, "all methods": {"on_each_member's_sign": {"agree": 4, "disagree": 0}, "on_each_pair's_order": {"agree": 5, "disagree": 1}}, "PBE0-D3(BJ) against ωB97M-V": {"on_each_member's_sign": {"agree": 4, "disagree": 0}, "on_each_pair's_order": {"agree": 5, "disagree": 0, "too_close_to_tell": 1}, "mean_difference": 21.1, "mean_absolute_difference_as_percent_of_the_mean_size": 8.6, "mean_absolute_difference_in_changes_between_members_as_percent_of_their_mean_size": 1.8}, "r²SCAN-D4 against ωB97M-V": {"on_each_member's_sign": {"agree": 4, "disagree": 0}, "on_each_pair's_order": {"agree": 5, "disagree": 0, "too_close_to_tell": 1}, "mean_difference": 9.32, "mean_absolute_difference_as_percent_of_the_mean_size": 3.8, "mean_absolute_difference_in_changes_between_members_as_percent_of_their_mean_size": 3.3}, "LC-ωPBE-D3(BJ) against ωB97M-V": {"on_each_member's_sign": {"agree": 4, "disagree": 0}, "on_each_pair's_order": {"agree": 5, "disagree": 0, "too_close_to_tell": 1}, "mean_difference": 8.82, "mean_absolute_difference_as_percent_of_the_mean_size": 3.6, "mean_absolute_difference_in_changes_between_members_as_percent_of_their_mean_size": 1.0}, "CCSD(T) against ωB97M-V": {"on_each_member's_sign": {"agree": 4, "disagree": 0}, "on_each_pair's_order": {"agree": 5, "disagree": 0, "too_close_to_tell": 1}, "mean_difference": 3.02, "mean_absolute_difference_as_percent_of_the_mean_size": 2.9, "mean_absolute_difference_in_changes_between_members_as_percent_of_their_mean_size": 4.0}, "ωB97M-V in C-PCM against ωB97M-V": {"on_each_member's_sign": {"agree": 4, "disagree": 0}, "on_each_pair's_order": {"agree": 5, "disagree": 0, "too_close_to_tell": 1}, "mean_difference": 3.4, "mean_absolute_difference_as_percent_of_the_mean_size": 1.4, "mean_absolute_difference_in_changes_between_members_as_percent_of_their_mean_size": 0.8}}}]}